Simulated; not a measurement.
{"series": "Pb on Mg's site in MgO, at each charge, as a scatterer of heat", "what_changes": "the charge", "about": "These values are gathered from the members' own records, and the series may have further members that aren't given here. A pair of members is compared in the methods that have both. The methods disagree on it if two put it in opposite orders, each by more than any stated margin, and it's otherwise too close to tell if one is within that margin. Signs are counted likewise. A percentage is null where the mean size is within the margin. Agreement between methods doesn't show that they're right.", "quantities": [{"quantity": "the thermal resistivity that 1e20 defects per cm³ add at 300 K, in m K/kW", "methods_and_checks": ["Each value is from VASP's force constants in that method, our T-matrix for one defect, and phono3py's Boltzmann equation, with our own sum over the three lowest branches. HSE06 and PBEsol take part of their force constants from r²SCAN, so the three aren't independent. Scattering by free carriers is left out, and for dopants that give them the measured added resistivity is typically four times r²SCAN's. For other impurities r²SCAN's is typically off by a factor of 1.6, either way. Both missed our pass mark of 1.5. Defects nearly always lower the conductivity, so the tally of signs says little here."], "members": [{"member": "a charge of +2", "r²SCAN": 11.6, "HSE06": 11.8, "PBEsol": 11.9}, {"member": "a charge of 0", "r²SCAN": 11.8, "HSE06": 12.2, "PBEsol": 12.1}], "agreement": {"all methods": {"on_each_member's_sign": {"agree": 2, "disagree": 0}, "on_each_pair's_order": {"agree": 1, "disagree": 0}}, "HSE06 against r²SCAN": {"on_each_member's_sign": {"agree": 2, "disagree": 0}, "on_each_pair's_order": {"agree": 1, "disagree": 0}, "mean_difference": 0.3, "mean_absolute_difference_as_percent_of_the_mean_size": 2.6, "mean_absolute_difference_in_changes_between_members_as_percent_of_their_mean_size": 100.0}, "PBEsol against r²SCAN": {"on_each_member's_sign": {"agree": 2, "disagree": 0}, "on_each_pair's_order": {"agree": 1, "disagree": 0}, "mean_difference": 0.3, "mean_absolute_difference_as_percent_of_the_mean_size": 2.6, "mean_absolute_difference_in_changes_between_members_as_percent_of_their_mean_size": 0.0}}}, {"quantity": "the fall in the conductivity, as a mean over directions, at 300 K with 1e20 defects per cm³, in per cent", "methods_and_checks": ["Each value is from VASP's force constants in that method, our T-matrix for one defect, and phono3py's Boltzmann equation, with our own sum over the three lowest branches. HSE06 and PBEsol take part of their force constants from r²SCAN, so the three aren't independent. Scattering by free carriers is left out, and for dopants that give them the measured added resistivity is typically four times r²SCAN's. For other impurities r²SCAN's is typically off by a factor of 1.6, either way. Both missed our pass mark of 1.5. Defects nearly always lower the conductivity, so the tally of signs says little here."], "members": [{"member": "a charge of +2", "r²SCAN": 36.9, "HSE06": 37.7, "PBEsol": 37.5}, {"member": "a charge of 0", "r²SCAN": 37.2, "HSE06": 38.5, "PBEsol": 37.9}], "agreement": {"margin": 1.0, "all methods": {"on_each_member's_sign": {"agree": 2, "disagree": 0}, "on_each_pair's_order": {"agree": 0, "disagree": 0, "too_close_to_tell": 1}}, "HSE06 against r²SCAN": {"on_each_member's_sign": {"agree": 2, "disagree": 0}, "on_each_pair's_order": {"agree": 0, "disagree": 0, "too_close_to_tell": 1}, "mean_difference": 1.05, "mean_absolute_difference_as_percent_of_the_mean_size": 2.8, "mean_absolute_difference_in_changes_between_members_as_percent_of_their_mean_size": null}, "PBEsol against r²SCAN": {"on_each_member's_sign": {"agree": 2, "disagree": 0}, "on_each_pair's_order": {"agree": 0, "disagree": 0, "too_close_to_tell": 1}, "mean_difference": 0.65, "mean_absolute_difference_as_percent_of_the_mean_size": 1.8, "mean_absolute_difference_in_changes_between_members_as_percent_of_their_mean_size": null}}}, {"quantity": "the guest's mean stiffness against being moved alone, as a change in per cent from that of the atom that it replaces", "methods_and_checks": ["Each value is from VASP's force constants in that method, our T-matrix for one defect, and phono3py's Boltzmann equation, with our own sum over the three lowest branches. HSE06 and PBEsol take part of their force constants from r²SCAN, so the three aren't independent. Scattering by free carriers is left out, and for dopants that give them the measured added resistivity is typically four times r²SCAN's. For other impurities r²SCAN's is typically off by a factor of 1.6, either way. Both missed our pass mark of 1.5."], "members": [{"member": "a charge of +2", "r²SCAN": 135.0, "HSE06": 142.0, "PBEsol": 132.0}, {"member": "a charge of 0", "r²SCAN": 34.0, "HSE06": 32.0, "PBEsol": 33.0}], "agreement": {"margin": 2.0, "all methods": {"on_each_member's_sign": {"agree": 2, "disagree": 0}, "on_each_pair's_order": {"agree": 1, "disagree": 0}}, "HSE06 against r²SCAN": {"on_each_member's_sign": {"agree": 2, "disagree": 0}, "on_each_pair's_order": {"agree": 1, "disagree": 0}, "mean_difference": 2.5, "mean_absolute_difference_as_percent_of_the_mean_size": 5.3, "mean_absolute_difference_in_changes_between_members_as_percent_of_their_mean_size": 8.9}, "PBEsol against r²SCAN": {"on_each_member's_sign": {"agree": 2, "disagree": 0}, "on_each_pair's_order": {"agree": 1, "disagree": 0}, "mean_difference": -2.0, "mean_absolute_difference_as_percent_of_the_mean_size": 2.4, "mean_absolute_difference_in_changes_between_members_as_percent_of_their_mean_size": 2.0}}}]}